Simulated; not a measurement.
{"formula": "YAuSe2", "space_group": "Ima2", "property": "Mössbauer parameters", "of": {"nucleus": "197Au"}, "method": {"name": "r²SCAN", "program": "dft", "known_error": "Those of linear gold(I) were 11 to 38% too small, and those of square-planar gold(III) up to 1.9 mm/s off, most of all where the measured one is near zero."}, "notes": ["Spin–orbit coupling is left out, which can move the gradients at and beside Au. In our tests it moved some heavy elements' by next to nothing, and Bi's in Bi₂Se₃ by over half."], "caution": "The crystal's structure or ground state is in some doubt; see the notes after the results.", "structure": {"cell": {"a": 7.841, "b": 3.903, "c": 12.495}, "sites": [["Y", "4b", 0.25, 0.0148, 0], ["Au", "4a", 0, 0, 0.1957], ["Se", "4a", 0, 0, 0.4237], ["Se", "4b", 0.25, 0.6041, 0.1844]], "relaxed_in": "r²SCAN", "starting_structure": "a calculated one from the Alexandria database"}, "values": {"sites": {"Au": {"isomer_shift_mm_per_s": null, "quadrupole_splitting_mm_per_s": -3.25, "Vzz_1e21_V_per_m2": -28.7, "asymmetry": 0.64, "Vzz_axis": "towards a neighbouring Se"}}}, "ground_state": {"method": "r²SCAN", "program": "dft", "energy_above_hull_meV_per_atom": 88, "magnetic_order": "none"}, "notes_on_the_results": {"notes": ["The parameters are for atoms at rest. Velocities are for the γ ray of 77.3 keV. The splitting has the sign of eQVzz, for the ground level's tabulated quadrupole moment Q of +547 mb (Stone, IAEA, INDC(NDS)-0833, 2021).", "At Au the isomer shift comes out as +1.92 mm/s.", "By Löwdin's projections in the DFT code, Au's d orbitals hold 9.64 electrons, and dxy + dx²−y² − (dxz + dyz)/2 − dz² is +0.16, with z along the axis of Vzz. These counts move charge from anions to cations, so they compare only between sites with like neighbours, and to about 0.03 electron. A positive imbalance makes Vzz more positive, but uneven p orbitals, which aren't counted, often outweigh it.", "The isomer shift is against a source in Pt, from the density at the nucleus by a straight line that is fitted to the measured shifts of 12 sites. It misses those by nearly a fifth of their range, so the shift isn't given as a value.", "The remaining notes are on the crystal's structure and ground state.", "Another structure of this formula, one built by analogy with a form of YAgSe₂, in space group Pnma, lies 32 meV per atom below the crystal.", "At its size, the gap in r²SCAN is typically 20 to 40% too narrow, by our tests, and can be under half the real one.", "We don't give the band gap with spin–orbit coupling, which is in doubt."]}, "run_times": {"this_property": ["r²SCAN single point with electric field gradients (8 atoms, 225 k-points): 29 s on 4 vCPUs (Intel Xeon).", "r²SCAN single point (8 atoms, 225 k-points): 34 s on 4 vCPUs (Intel Xeon).", "Together these used 4.2 vCPU-minutes."]}}